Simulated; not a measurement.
{"formula": "PdAu14Ga", "space_group": "Amm2", "property": "orbital make-up of the electronic states", "method": {"name": "r²SCAN, with Löwdin's projections of the states", "program": "our DFT code", "known_error": "In our tests on 61 crystals, our DFT code and VASP agreed within 0.05 eV on a centre and 1 point on a share nine times in ten, but another choice of orbitals often changes a share by 10 to 60% of itself, and typically moves a centre by 0.1 eV, or by 0.3 for an early metal's d and 0.7 for a metal's p."}, "notes": ["Our DFT code projects the states on free atoms' orbitals, made orthogonal by Löwdin's method, and our own script averages over energy, so counts and shares are approximate.", "A shell's centre is the mean energy of the middle 80% of its filled states, over all its element's atoms, and its marks are the means around their 10% and 90% points. Its count includes its share of the bonds, so a formally empty shell has one too.", "Energies are from the Fermi level, and states are counted down to −12 eV, or −17 for Ga 4s and Ga 4p. A shell may have gaps between its marks, so its centre is a mean and needn't be a level. Weight in a distant band can pull a mark far out, and the centre too.", "Densities of states are of both spins, and are converged to about 5%, except beside narrow peaks and in dips. Those at the Fermi level are averaged over about 0.1 eV, so beside a steep edge they take in its tail.", "These states are calculated without spin–orbit coupling, which would split Au 5d."], "caution": "Some of these results are doubtful; see the notes after them.", "structure": {"cell": {"a": 9.617, "b": 5.734, "c": 10.012}, "sites": [["Pd", "2a", 0, 0, 0], ["Au", "2b", 0.5, 0, 0.1625], ["Au", "2b", 0.5, 0, 0.6622], ["Au", "4c", 0.2479, 0, 0.3307], ["Au", "4c", 0.2498, 0, 0.8312], ["Au", "4d", 0, 0.2492, 0.252], ["Au", "4e", 0.5, 0.2491, 0.4138], ["Au", "8f", 0.2433, 0.2488, 0.5793], ["Ga", "2a", 0, 0, 0.5014]], "relaxed_in": "r²SCAN", "starting_structure": "a calculated one from the Alexandria database"}, "values": {"filled_shells": {"Pd 4d": {"electrons_per_atom": 9.4, "centre_eV": -2.48, "lower_mark_eV": -5.1, "upper_mark_eV": -1.3}, "Au 5d": {"electrons_per_atom": 9.7, "centre_eV": -4.42, "lower_mark_eV": -6.5, "upper_mark_eV": -2.3}, "Ga 4s": {"electrons_per_atom": 1.5, "centre_eV": -6.42, "lower_mark_eV": -9.3, "upper_mark_eV": -1.1}, "Ga 4p": {"electrons_per_atom": 2.3, "centre_eV": -4.43, "lower_mark_eV": -7.4, "upper_mark_eV": -0.7}}, "states_at_the_fermi_level_per_eV_per_atom": 0.31, "mean_states_per_eV_per_atom_in_ranges_from_the_fermi_level": {"−1.5 to 0 eV": 0.31, "−0.3 to 0 eV": 0.19, "0 to 0.3 eV": 0.33, "0 to 1.5 eV": 0.29}, "shares_at_the_fermi_level_percent": {"Au 5d": 27, "Ga 4p": 11, "Pd 4d": 7, "Ga 4s": 2, "the rest": 53}, "states_at_the_fermi_level_per_eV_per_atom_of_its_element": {"Pd 4d": 0.34, "Au 5d": 0.094, "Ga 4s": 0.11, "Ga 4p": 0.56}}, "ground_state": {"method": "r²SCAN", "program": "our DFT code", "energy_above_hull_meV_per_atom": 35, "magnetic_order": "none"}, "notes_on_the_results": {"notes": ["Within 1.5 eV of the Fermi level the density of states, per eV and atom and averaged over about 0.1 eV, is highest (0.66) at the lower end of that range. Within 1.5 eV of the Fermi level it is lowest (0.16) at −0.20 eV.", "The rest of the states lies in shells that aren't named, such as most elements' outer s, or in no orbital, as between the atoms. At the Fermi level it is so large that the named shells are a poor description. Most metals' empty p shells aren't projected on, so their neighbours' counts and shares take in part of that weight."]}, "run_times": {"this_property": ["Our DFT code, r²SCAN single point with density of states (16 atoms, 196 k-points, 1,183-point k-mesh for the density of states): 60 s on 16 vCPUs (AMD EPYC)."]}}